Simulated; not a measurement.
{"formula": "Ca4Bi6O13", "space_group": "Amm2", "property": "electric field gradients and quadrupole couplings", "method": {"name": "r²SCAN", "program": "dft", "known_error": "In our tests on 74 crystals, 83 quadrupole couplings of various elements lay typically 10% from the measured ones, and within 25% four times in five, though small ones can be far off."}, "notes": ["The gradients are for atoms at rest. Vzz is the tensor's principal value of largest size. A coupling is the size of eQVzz/h, for the isotope's tabulated quadrupole moment Q (Stone, IAEA, INDC(NDS)-0833, 2021, and for Bi arXiv:2503.19488). A site's number counts its element's sites in the structure's order. The gradients are calculated with harder PAW data than usual, which can change the gradients at elements other than Bi by about a tenth.", "Spin–orbit coupling is left out, which can move the gradients at and beside Bi. In our tests it moved some heavy elements' by next to nothing, and Bi's in Bi₂Se₃ by over half.", "The remaining notes are on the crystal's structure and ground state.", "With spin–orbit coupling a gap in r²SCAN is usually too narrow, so it needn't be nearer the real one than the gap without."], "structure": {"cell": {"a": 7.229, "b": 17.476, "c": 5.935}, "sites": [["Ca", "8f", 0.2469, 0.2147, 0], ["Bi", "4c", 0.2722, 0, 0.0705], ["Bi", "4d", 0, 0.1118, 0.5495], ["Bi", "4e", 0.5, 0.1137, 0.5578], ["O", "2a", 0, 0, 0.1677], ["O", "4d", 0, 0.217, 0.7157], ["O", "4e", 0.5, 0.2203, 0.7059], ["O", "8f", 0.2432, 0.1536, 0.3559], ["O", "8f", 0.267, 0.0895, 0.84]], "relaxed_in": "r²SCAN", "starting_structure": "a calculated one from the Alexandria database"}, "values": {"sites": {"Ca": {"Vzz_1e21_V_per_m2": 1.85, "asymmetry": 0.15, "isotope": "43Ca", "quadrupole_coupling_size_MHz": 1.82, "highest_NQR_line_MHz": 0.39}, "Bi1": {"Vzz_1e21_V_per_m2": -44.7, "asymmetry": 0.11, "Vzz_axis": "at 68° to its shortest bond (to O)", "isotope": "209Bi", "quadrupole_coupling_size_MHz": 457, "highest_NQR_line_MHz": 76.0}, "Bi2": {"Vzz_1e21_V_per_m2": -66.2, "asymmetry": 0.31, "Vzz_axis": "at 21° to its shortest bond (to O)", "isotope": "209Bi", "quadrupole_coupling_size_MHz": 675, "highest_NQR_line_MHz": 112}, "Bi3": {"Vzz_1e21_V_per_m2": -79.3, "asymmetry": 0.26, "Vzz_axis": "towards a neighbouring O", "isotope": "209Bi", "quadrupole_coupling_size_MHz": 809, "highest_NQR_line_MHz": 134}, "O1": {"Vzz_1e21_V_per_m2": 10.7, "asymmetry": 0.33, "isotope": "17O", "quadrupole_coupling_size_MHz": 6.62, "highest_NQR_line_MHz": 1.94}, "O2": {"Vzz_1e21_V_per_m2": 6.51, "asymmetry": 0.09, "isotope": "17O", "quadrupole_coupling_size_MHz": 4.03, "highest_NQR_line_MHz": 1.21}, "O3": {"Vzz_1e21_V_per_m2": 8.2, "asymmetry": 0.01, "isotope": "17O", "quadrupole_coupling_size_MHz": 5.08, "highest_NQR_line_MHz": 1.52}, "O4": {"Vzz_1e21_V_per_m2": 5.31, "asymmetry": 0.65, "isotope": "17O", "quadrupole_coupling_size_MHz": 3.29, "highest_NQR_line_MHz": 0.922}, "O5": {"Vzz_1e21_V_per_m2": 7.01, "asymmetry": 0.51, "isotope": "17O", "quadrupole_coupling_size_MHz": 4.34, "highest_NQR_line_MHz": 1.25}}}, "ground_state": {"method": "r²SCAN", "program": "dft", "energy_above_hull_meV_per_atom": 4, "magnetic_order": "none"}, "notes_on_the_results": {"notes": ["By Löwdin's projections, Bi1's p orbital along the axis of Vzz holds 0.79 electrons, and the two across it 0.57 each on average; Bi2's p orbital along the axis of Vzz holds 0.71 electrons, and the two across it 0.54 each on average; Bi3's p orbital along the axis of Vzz holds 0.74 electrons, and the two across it 0.55 each on average. These counts move charge from anions to cations, so they compare only between sites with like neighbours, and to about 0.03 electron. In our tests such counts followed large changes of a gradient, but not always those of about 10%.", "The remaining notes are on the crystal's structure and ground state.", "Without spin–orbit coupling, a wide gap in r²SCAN of an oxide of Bi is typically within about 10% of the measured edge of absorption."]}, "run_times": {"this_property": ["r²SCAN single point with electric field gradients (23 atoms, 120 k-points, 800 eV cutoff): 37 s on 16 vCPUs (AMD EPYC).", "r²SCAN single point (23 atoms, 120 k-points): 21 s on 16 vCPUs (AMD EPYC).", "Together these used 15 vCPU-minutes."]}}